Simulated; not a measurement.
{"formula": "NbFe2", "space_group": "Fd-3m", "property": "magnetic ground state among collinear orders", "method": {"name": "r²SCAN", "program": "dft", "known_error": "On metals of V to Ni other than oxides and halides in our tests, it told rightly whether a magnet has a net moment or is an antiferromagnet in 82 of 96, made strong magnets' net moments 14% too large on average, and gave moments to 13 of 22 that have no magnetic order. Its competing phases and elements may have used any of our builds. Put on one zero, their energies agreed within 0.13 meV per atom in nine of ten, but about one magnetic run in fifty ended in another state."}, "notes": ["The moments are spins alone, and a site's is that within a sphere whose radius is about 0.4 of its atom's shortest bond.", "The polarisation is averaged over about 0.1 eV.", "Moments that are too large can reverse the polarisation's sign, as they do in iron.", "r²SCAN puts the magnetic metals Cr, Fe and Co too low in energy beside many of their compounds, so one that has been made can seem unstable, most of all where that element is among its competing phases.", "In our tests r²SCAN made most magnetic metals' net moments too large, a few by over half. A weak moment can be several times too large, and even a large one may not be real."], "caution": "Some of these results are doubtful; see the notes after them.", "values": {"magnetic_order": "ferromagnetic", "kind_of_order_is_decided_in_this_method": true, "net_moment_μB_per_formula_unit": 4.44, "magnetisation_T": 1.26, "site_moments_μB": {"Nb": -0.21, "Fe": 2.5}, "spin_polarisation_at_fermi_level_percent": 47, "list_of_orders": [{"order": "parallel spins", "energy_meV_per_magnetic_atom": 0}, {"order": "spins opposed in 1/4 of the Fe–Fe pairs at 2.44 Å and half at 4.22 Å", "energy_meV_per_magnetic_atom": 21}, {"order": "spins opposed in 1/3 of the Fe–Fe pairs at 2.44 Å and 2/3 at 4.22 Å", "energy_meV_per_magnetic_atom": 101}, {"order": "spins opposed in 2/3 of the Fe–Fe pairs at 2.44 Å and 2/3 at 4.22 Å", "energy_meV_per_magnetic_atom": 210}]}, "structure": {"origin_choice": 2, "cell": {"a": 6.895}, "sites": [["Nb", "8a", 0.125, 0.125, 0.125], ["Fe", "16d", 0.5, 0.5, 0.5]], "relaxed_in": "r²SCAN", "starting_structure": "a calculated one from the Materials Project"}, "ground_state": {"method": "r²SCAN", "program": "dft", "energy_above_hull_meV_per_atom": 8}, "notes_on_the_results": {"notes": ["By their coarse meshes of k-points, the list's energies can be several meV off.", "Another structure of this formula, one from the Materials Project in space group P6_3/mmc, lies 5 meV per atom below the crystal.", "This is the lowest state found from six collinear starts. The list's distances and energies, per Fe, are from rougher runs with fewer k-points, on the structure relaxed from parallel spins. With the two compared states relaxed and with the full k-points, the best other state lies 18.3 meV per Fe higher. The list leaves out further states, from +212 up."]}}